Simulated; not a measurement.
{"formula": "KMg2MoF8", "space_group": "C2/m", "property": "relaxed structure and formation energy", "method": {"name": "r²SCAN+U (U = 2.7 eV on Mo)", "program": "dft", "known_error": "On oxides and halides with a U in our tests, it missed measured formation enthalpies by 0.03 eV per atom and volumes by 1% on average. Its competing phases and elements may have used any of our builds. Put on one zero, their energies agreed within 0.13 meV per atom in nine of ten, but about one magnetic run in fifty ended in another state."}, "notes": ["A learned potential took the relaxation's first steps, and DFT finished it. No distortion of lower symmetry was looked for, except any that an order of spins or orbitals brings, so the crystal may be unstable against one.", "The hull is built from a list of measured and predicted phases of these elements, in the same method. Most of those were relaxed by a learned potential and then loosely by DFT, which in a few left the potential's cell as it was.", "The energies of the metals with a U, and of O₂, F₂ and Cl₂, each have a shift that is fitted to measured formation enthalpies.", "In our tests on fluorides of Cr and Co, the method favoured the metal's higher valence by about 0.2 eV per metal atom, which bears on the energy above the hull.", "A label such as F1 counts that element's sites, in the structure's order.", "The formation energy is relative to bcc K, hcp Mg, Mo's fitted energy and F₂'s fitted energy.", "Our list of phases has no other structure of this formula, so none was compared.", "The gap in r²SCAN+U may be too narrow, but a U on Mo or W can also open a gap in a crystal that is really a metal.", "r²SCAN+U can choose the wrong magnetic order, or give one to a crystal that really has none."], "caution": "Some of these results are doubtful; see the notes after them.", "values": {"formation_energy_eV_per_atom": -3.299, "energy_above_hull_meV_per_atom": 91, "band_gap_eV": 4.55, "gap_is_direct": false, "least_direct_gap_eV": 4.57, "density_g_per_cm3": 3.2, "volume_Å3_per_atom": 14.5, "magnetic_order": "ferromagnetic", "kind_of_order_is_decided_in_this_method": false, "net_moment_μB_per_formula_unit": 3.0, "dimensions_of_bonding": 3, "is_polar": false, "nearest_neighbours_Å": {"Mg–F": 1.93, "Mo–F": 2.05, "K–F": 2.56}, "neighbours": {"K": "6 F (4 at 2.56 and 2 at 2.61 Å) [4 more F at 3.50 Å]", "Mg": "5 F at 1.93 to 2.00 Å [distorted MgF₅ trigonal bipyramid]", "Mo": "6 F (2 at 2.05 and 4 at 2.08 Å) [MoF₆ octahedron]", "F1": "1 Mg at 1.95 Å and 1 Mo at 2.05 Å", "F2": "2 Mg at 1.94 and 2.00 Å (103° apart) and 1 K at 2.61 Å", "F3": "1 Mg at 1.93 Å, 1 Mo at 2.08 Å and 1 K at 2.56 Å"}, "shortest_distances_of_other_pairs_Å": {"Mg–Mg": 3.08, "K–Mo": 3.54, "K–Mg": 3.62, "Mg–Mo": 3.69}, "lowest_mixture_of_other_formulas": [{"formula": "KMgF3", "space_group": "Pm-3m", "share_of_atoms": 0.417, "formation_energy_eV_per_atom": -3.59, "structure_is_from": "the Materials Project"}, {"formula": "MoF3", "space_group": "R-3c", "share_of_atoms": 0.333, "formation_energy_eV_per_atom": -2.795, "structure_is_from": "the Materials Project"}, {"formula": "MgF2", "space_group": "P4_2/mnm", "share_of_atoms": 0.25, "formation_energy_eV_per_atom": -3.849, "structure_is_from": "the Materials Project"}], "energy_above_that_mixture_meV_per_atom": 91}, "structure": {"cell": {"a": 7.679, "b": 6.544, "c": 7.083, "beta": 102.08}, "sites": [["K", "2a", 0, 0, 0], ["Mg", "4i", 0.4637, 0, 0.7779], ["Mo", "2c", 0, 0, 0.5], ["F", "4i", 0.2732, 0, 0.5481], ["F", "4i", 0.338, 0, -0.0107], ["F", "8j", 0.0213, 0.2258, 0.7098]], "relaxed_in": "r²SCAN+U (U = 2.7 eV on Mo)", "before_relaxation": {"source": "a calculated one from the Alexandria database", "space_group": "C2/m", "cell": {"a": 7.707, "b": 6.716, "c": 7.118, "beta": 98.86}, "sites": [["K", "2a", 0, 0, 0], ["Mg", "4i", 0.4613, 0, 0.778], ["Mo", "2c", 0, 0, 0.5], ["F", "4i", 0.2746, 0, 0.5537], ["F", "4i", 0.3388, 0, 0.0013], ["F", "8j", 0.011, 0.2249, 0.7095]]}}, "notes_on_the_results": {"notes": ["The lowest orders that were compared lie within 1 meV per magnetic atom of each other, so in this method the crystal would order only below about 10 K, if at all, unless other pairs of spins couple more strongly.", "Through its 5 F, Mg shares an edge with 1 Mg, and corners with 3 Mo. Through its 6 F, Mo shares corners with 6 Mg. That count leaves out K.", "The magnetic order is undecided, since the lowest states are too close to rank with confidence.", "The gap depends on the order: in r²SCAN+U and on the same k-points, another state, with opposed spins and no net moment, has a gap that is 0.07 eV wider.", "Occupations of the d shells' natural orbitals, out of 1 for each spin, with U = 2.7 eV on Mo: Mo, majority 0.99, 0.98 × 2, 0.23, 0.21 and minority 0.20, 0.19, 0.09 × 2, 0.08.", "The band gap is indirect, from the zone-boundary point k = (1, 0, −0.5) to Γ. Both edges of the gap belong to the majority spin. The least direct gap within one spin lies at Γ. Here k is in the reciprocal axes of the conventional cell."]}, "run_times": {"relaxation_and_ground_state": ["The learned potential PET-MAD, first guess at the structure, which DFT may not use (12 atoms): 12 s on 4 vCPUs (Intel Xeon).", "r²SCAN+U single point, 10 runs: from 5 s (12 atoms, 42 k-points, spin-polarised, light settings) to 9 s (12 atoms, 48 k-points, spin-polarised, light settings) on 4 vCPUs, summing to 67 s.", "r²SCAN+U single point, 5 runs (spin-polarised): from 5 s (24 atoms, 24 k-points, light settings) to 25 s (24 atoms, 128 k-points) on 16 vCPUs (Intel Xeon), summing to 73 s.", "r²SCAN+U relaxation (12 atoms, 60 k-points, spin-polarised, 7 steps): 14 s on 16 vCPUs (Intel Xeon).", "r²SCAN+U single point with band energies, 2 runs (12 atoms, 256 k-points, spin-polarised): 20 s (bands at 20 k-points) and 34 s (bands at 113 k-points) on 16 vCPUs (Intel Xeon).", "Together these used 43 vCPU-minutes."]}}